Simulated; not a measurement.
{"material": "amorphous SiO₂/largely crystalline HfO₂ with an oxide layer of 50% La and 50% Pa", "family": "dipole layers between amorphous silica and largely crystalline hafnia", "design": {"dopant": "La", "codopant": "Pa", "share": 50}, "added_cations_1e14_per_cm2": {"La": 3.63, "Pa": 3.63}, "method": "Learned potentials made this structure. NEP89 quenched the two films, and PET-MAD relaxed them, and then, with every mass set to 25 u, melted the middle of the stack at 5000 K, held it at 3200 K for 4.5 ps, cooled it to 1400 K in 9 ps and then to 100 K, and relaxed it. r²SCAN at 500 eV (PAW, Γ point, dipole correction) then relaxed it for up to 12 steps, towards 0.12 eV/Å. Atoms tagged 0 stayed where the potentials put them, and those tagged 2 moved as one body. The undoped stacks' and crystalline oxides' values were calculated beforehand in the DFT code, with the same PAW files. A threshold shift is the vacuum step of a blank, which is the same stack with a layer of HfO₂, less this stack's.", "check_against_measurements": "This method missed its check: for six elements, differences between mean shifts were 0.32 V off, where 0.25 was allowed and predicting no change gives 0.44. That supports a large change's direction, and not its size. The other quantities are unchecked. No measured shift was compared for Pa.", "limits": "There is no silicon channel, gate metal or fixed charge, and the layer was put at the interface by hand. The potentials have no explicit long-range electrostatics. PET-MAD's energies favour large dipoles more than r²SCAN's do, so it probably exaggerates differences between layers. The slab's free faces can set its gap. The melt's height is fixed by an assumed volume for each oxide, which the added thickness mostly repeats.", "note": "This is one small glass. Its step scatters from glass to glass by 0.6 to 1.2 V, depending on the layer, so only the mean of many is a prediction. A state's shares are as the DFT code divides it among the atoms, and another division would give other shares.", "zero_of_the_shifts": "The blank only adds HfO₂ to HfO₂, which should shift nothing, yet its vacuum step lies 0.26 ± 0.05 V from that of the stack with no layer, for an unknown cause. So the zero of these shifts is unsure by about that much, and those from the blank were mostly more negative than the measured ones.", "threshold_shift_of_all_cells_V": {"mean": -0.387, "standard_error": 0.07, "cells": 128, "mean_from_the_stack_with_no_layer": -0.122}, "r2SCAN": {"vacuum_step_hafnia_less_silica_eV": -0.958, "slab_gap_eV": 3.124, "highest_filled_state_shares": {"O": 0.94, "Si": 0.0, "Hf": 0.05, "La": 0.0, "Pa": 0.01}, "lowest_empty_state_shares": {"O": 0.14, "Si": 0.0, "Hf": 0.01, "La": 0.01, "Pa": 0.84}, "threshold_shift_V": -0.9, "largest_force_left_eV_per_angstrom": 0.094, "dopants": {"La": {"effective_coordination_number": 5.31, "oxygen_bond_angstrom": 2.413, "share_of_its_oxygens_on_Si": 0.36, "share_of_its_oxygens_on_Hf": 0.59}, "Pa": {"effective_coordination_number": 6.02, "oxygen_bond_angstrom": 2.214, "share_of_its_oxygens_on_Si": 0.19, "share_of_its_oxygens_on_Hf": 0.71}}, "Si_O_Si_bridges": 43, "oxygens_on_one_Si": 11, "O_O_bonds": 0}, "structure_from_the_learned_potentials": {"cell_angstrom": [10.5, 10.5, 30.0], "elements": "O O Si O Si O O O O O Si Si O O O O O O O Si O O Si O O O O O Si O O O O Si O Si O Si O O Si O O O Si O O O Si O Si Si Si Si Si O O O O O O O O O Si Si Si Si O Si O Si Hf O O O Hf Hf O O O O O O Hf Hf O O O O O O O O O O O O O O O Hf Hf O O Hf Hf O O Hf Hf O O O Hf O O Hf Hf Hf O Hf O O O O O Hf O O Hf Hf O Hf O O O O Hf Hf O O Hf Hf La Pa O O O Pa O O O O O O O O O O La Pa La O Pa O La O", "tags": "000100110111100000111011001101010000010101100100101111111100111110000000112212212121222121111221222222112111122221221122112121122211211112121112111111111111111111111111", "positions_angstrom": [[3.497, 2.172, 6.386], [4.709, 10.22, 8.713], [0.591, 2.062, 8.748], [7.367, 2.569, 9.476], [2.102, 1.363, 6.396], [1.678, 7.81, 5.288], [1.03, 1.964, 10.322], [0.61, 3.215, 15.304], [9.574, 1.588, 8.404], [8.554, 0.685, 10.692], [6.029, 3.435, 9.331], [9.506, 5.429, 12.004], [5.603, 3.941, 10.834], [1.025, 2.388, 5.731], [9.637, 4.157, 6.479], [4.038, 8.484, 5.94], [7.383, 0.137, 8.355], [5.687, 0.768, 6.546], [4.421, 9.394, 13.115], [4.787, 5.128, 11.641], [9.998, 6.018, 10.527], [10.448, 8.305, 9.021], [4.262, 9.976, 10.212], [9.711, 0.978, 13.747], [1.365, 6.654, 7.669], [8.922, 6.267, 8.1], [8.21, 7.85, 10.329], [2.23, 7.641, 9.949], [2.509, 8.99, 6.046], [9.215, 9.102, 12.532], [2.26, 10.498, 5.521], [5.531, 1.796, 13.152], [4.19, 7.248, 8.317], [8.236, 1.189, 9.223], [9.948, 6.637, 5.753], [6.011, 10.142, 7.687], [7.526, 5.428, 6.059], [3.759, 7.18, 9.855], [5.747, 3.474, 6.461], [6.763, 8.604, 12.561], [4.978, 2.168, 7.001], [8.5, 6.59, 12.627], [4.553, 8.385, 10.657], [4.911, 2.234, 8.644], [9.001, 5.64, 6.608], [4.024, 4.614, 12.958], [5.216, 6.1, 6.421], [1.629, 1.094, 7.945], [1.835, 0.801, 11.147], [0.963, 3.523, 8.108], [5.304, 7.961, 12.837], [9.386, 7.094, 9.45], [0.84, 9.324, 15.923], [4.328, 0.715, 12.775], [8.167, 8.043, 11.965], [3.81, 5.703, 10.462], [5.551, 6.49, 12.085], [0.825, 10.404, 11.965], [6.573, 4.87, 8.514], [2.074, 9.091, 7.599], [0.215, 2.616, 17.86], [5.017, 0.412, 11.249], [6.026, 2.861, 17.289], [3.733, 0.708, 14.348], [10.311, 10.087, 13.174], [6.244, 4.941, 6.907], [4.938, 7.596, 6.949], [1.471, 7.997, 8.594], [6.199, 8.6, 7.221], [1.042, 6.544, 6.07], [1.518, 5.007, 5.786], [0.704, 3.779, 6.506], [9.747, 9.407, 20.486], [3.576, 3.369, 15.597], [6.341, 6.509, 22.896], [9.841, 3.986, 22.707], [6.485, 3.894, 20.594], [8.091, 5.394, 23.189], [8.087, 9.273, 24.642], [8.347, 8.301, 19.511], [6.341, 3.985, 22.705], [8.055, 5.119, 21.181], [2.841, 6.508, 22.898], [6.6, 10.204, 18.825], [4.59, 5.395, 23.188], [1.089, 0.146, 23.174], [8.094, 6.834, 24.709], [4.604, 9.992, 20.889], [9.84, 1.266, 22.888], [4.697, 2.738, 20.529], [4.562, 5.274, 20.964], [9.954, 0.113, 18.982], [8.052, 2.792, 20.105], [4.588, 9.274, 24.646], [4.591, 6.833, 24.712], [1.288, 5.215, 21.073], [6.338, 9.237, 22.693], [4.589, 4.02, 24.658], [9.841, 6.511, 22.887], [4.588, 1.578, 24.703], [9.841, 9.24, 22.691], [6.341, 7.984, 24.279], [1.116, 6.275, 19.35], [2.641, 10.372, 18.972], [2.841, 9.235, 22.692], [4.256, 5.547, 15.07], [6.494, 9.148, 20.511], [1.101, 10.482, 21.047], [6.02, 4.492, 15.118], [1.089, 5.394, 23.187], [9.841, 7.982, 24.274], [1.091, 4.02, 24.659], [1.09, 1.578, 24.705], [8.68, 4.045, 16.408], [2.841, 7.983, 24.279], [2.84, 1.261, 22.887], [8.309, 0.137, 16.599], [4.176, 9.46, 15.35], [9.84, 2.727, 24.287], [6.34, 2.727, 24.285], [5.812, 7.721, 19.289], [1.084, 1.193, 19.14], [8.089, 4.02, 24.661], [5.977, 8.82, 16.198], [2.839, 3.984, 22.703], [1.009, 2.695, 20.532], [6.329, 4.971, 18.91], [4.589, 0.145, 23.173], [1.086, 6.833, 24.709], [6.34, 1.261, 22.891], [6.931, 4.806, 16.947], [2.875, 3.706, 20.57], [8.09, 1.578, 24.707], [2.661, 9.134, 20.503], [3.05, 7.461, 19.476], [2.79, 4.953, 18.961], [9.917, 5.264, 19.237], [1.089, 9.273, 24.645], [9.651, 3.896, 20.562], [8.09, 0.148, 23.173], [4.724, 0.516, 16.553], [0.615, 0.369, 16.392], [4.608, 6.202, 19.057], [2.84, 2.727, 24.283], [7.855, 2.022, 12.377], [7.583, 8.748, 17.449], [2.908, 1.519, 12.155], [0.747, 8.031, 20.262], [8.807, 3.997, 11.909], [9.428, 1.802, 16.069], [0.993, 5.7, 17.3], [0.213, 5.348, 13.094], [0.596, 9.242, 14.297], [7.566, 2.054, 14.85], [4.744, 7.392, 14.302], [2.748, 2.484, 18.572], [7.84, 6.651, 16.673], [2.681, 10.291, 10.223], [2.27, 5.413, 15.02], [10.257, 8.274, 16.546], [4.772, 1.116, 18.783], [5.487, 2.232, 15.373], [9.98, 6.094, 15.585], [4.698, 5.88, 16.997], [1.906, 3.811, 17.0], [8.046, 10.329, 21.149], [1.818, 3.745, 13.386], [2.433, 8.915, 16.079]]}, "structure_after_r2SCAN": {"cell_angstrom": [10.5, 10.5, 30.0], "elements": "O O Si O Si O O O O O Si Si O O O O O O O Si O O Si O O O O O Si O O O O Si O Si O Si O O Si O O O Si O O O Si O Si Si Si Si Si O O O O O O O O O Si Si Si Si O Si O Si Hf O O O Hf Hf O O O O O O Hf Hf O O O O O O O O O O O O O O O Hf Hf O O Hf Hf O O Hf Hf O O O Hf O O Hf Hf Hf O Hf O O O O O Hf O O Hf Hf O Hf O O O O Hf Hf O O Hf Hf La Pa O O O Pa O O O O O O O O O O La Pa La O Pa O La O", "tags": "000100110111100000111011001101010000010101100100101111111100111110000000112212212121222121111221222222112111122221221122112121122211211112121112111111111111111111111111", "positions_angstrom": [[3.497, 2.172, 6.386], [4.709, 10.22, 8.713], [0.591, 2.062, 8.748], [7.382, 2.572, 9.456], [2.102, 1.363, 6.396], [1.678, 7.81, 5.288], [1.073, 1.973, 10.314], [0.747, 3.165, 15.278], [9.574, 1.588, 8.404], [8.565, 0.674, 10.684], [6.039, 3.426, 9.316], [9.621, 5.421, 11.972], [5.63, 3.93, 10.818], [1.025, 2.388, 5.731], [9.637, 4.157, 6.479], [4.038, 8.484, 5.94], [7.383, 0.137, 8.355], [5.687, 0.768, 6.546], [4.541, 9.374, 13.1], [4.849, 5.138, 11.611], [10.062, 6.009, 10.491], [10.448, 8.305, 9.021], [4.293, 9.96, 10.211], [9.852, 0.967, 13.765], [1.365, 6.654, 7.669], [8.922, 6.267, 8.1], [8.244, 7.822, 10.348], [2.233, 7.633, 9.945], [2.509, 8.99, 6.046], [9.291, 9.117, 12.529], [2.26, 10.498, 5.521], [5.618, 1.772, 13.124], [4.19, 7.248, 8.317], [8.236, 1.189, 9.223], [9.948, 6.637, 5.753], [6.011, 10.142, 7.687], [7.526, 5.428, 6.059], [3.763, 7.18, 9.853], [5.747, 3.474, 6.461], [6.865, 8.561, 12.596], [4.978, 2.168, 7.001], [8.648, 6.585, 12.648], [4.572, 8.372, 10.651], [4.911, 2.234, 8.644], [9.001, 5.64, 6.608], [4.104, 4.625, 12.937], [5.216, 6.1, 6.421], [1.629, 1.094, 7.945], [1.897, 0.813, 11.126], [0.963, 3.523, 8.108], [5.399, 7.929, 12.82], [9.407, 7.085, 9.444], [0.972, 9.282, 15.875], [4.409, 0.692, 12.76], [8.264, 8.026, 11.979], [3.836, 5.704, 10.465], [5.654, 6.481, 12.028], [0.893, 10.415, 11.943], [6.573, 4.87, 8.514], [2.074, 9.091, 7.599], [0.386, 2.57, 17.763], [5.067, 0.397, 11.23], [6.199, 2.788, 17.203], [3.829, 0.679, 14.33], [10.416, 10.07, 13.164], [6.244, 4.941, 6.907], [4.938, 7.596, 6.949], [1.471, 7.997, 8.594], [6.199, 8.6, 7.221], [1.042, 6.544, 6.07], [1.518, 5.007, 5.786], [0.704, 3.779, 6.506], [9.881, 9.364, 20.392], [3.698, 3.35, 15.527], [6.482, 6.419, 22.812], [9.982, 3.896, 22.622], [6.639, 3.832, 20.51], [8.232, 5.304, 23.104], [8.228, 9.183, 24.558], [8.482, 8.259, 19.405], [6.482, 3.894, 22.621], [8.188, 5.056, 21.094], [2.981, 6.418, 22.814], [6.724, 10.084, 18.721], [4.731, 5.304, 23.104], [1.23, 0.056, 23.09], [8.235, 6.744, 24.624], [4.746, 9.923, 20.797], [9.981, 1.175, 22.804], [4.849, 2.674, 20.44], [4.689, 5.194, 20.884], [10.088, 0.065, 18.881], [8.207, 2.745, 20.009], [4.729, 9.184, 24.562], [4.732, 6.743, 24.628], [1.434, 5.145, 20.995], [6.479, 9.147, 22.609], [4.73, 3.93, 24.574], [9.982, 6.421, 22.802], [4.729, 1.488, 24.619], [9.982, 9.15, 22.607], [6.482, 7.893, 24.195], [1.261, 6.226, 19.295], [2.776, 10.296, 18.887], [2.981, 9.144, 22.608], [4.353, 5.492, 15.022], [6.636, 9.056, 20.432], [1.238, 10.428, 20.954], [6.129, 4.444, 15.07], [1.23, 5.304, 23.103], [9.982, 7.892, 24.19], [1.232, 3.93, 24.575], [1.231, 1.487, 24.621], [8.824, 4.024, 16.35], [2.981, 7.893, 24.195], [2.98, 1.171, 22.803], [8.456, 0.102, 16.474], [4.309, 9.409, 15.32], [9.981, 2.637, 24.202], [6.481, 2.636, 24.201], [5.972, 7.615, 19.243], [1.229, 1.13, 19.059], [8.23, 3.93, 24.577], [6.116, 8.771, 16.158], [2.98, 3.894, 22.619], [1.142, 2.634, 20.448], [6.451, 4.899, 18.822], [4.73, 0.055, 23.089], [1.226, 6.743, 24.625], [6.481, 1.171, 22.806], [7.072, 4.782, 16.87], [3.025, 3.634, 20.495], [8.231, 1.488, 24.623], [2.794, 9.07, 20.426], [3.191, 7.394, 19.425], [2.916, 4.879, 18.876], [10.044, 5.247, 19.194], [1.23, 9.182, 24.561], [9.798, 3.849, 20.484], [8.231, 0.058, 23.089], [4.876, 0.477, 16.493], [0.754, 0.328, 16.329], [4.744, 6.136, 18.992], [2.981, 2.637, 24.199], [7.942, 2.024, 12.376], [7.793, 8.733, 17.345], [2.98, 1.518, 12.14], [0.883, 7.986, 20.175], [8.907, 3.998, 11.889], [9.566, 1.784, 16.006], [1.12, 5.642, 17.257], [0.354, 5.323, 13.028], [0.723, 9.192, 14.247], [7.696, 2.07, 14.797], [4.81, 7.349, 14.259], [2.895, 2.421, 18.503], [7.955, 6.616, 16.584], [2.717, 10.288, 10.209], [2.361, 5.36, 15.023], [10.367, 8.238, 16.488], [4.904, 1.024, 18.739], [5.602, 2.183, 15.328], [10.12, 6.039, 15.514], [4.774, 5.826, 16.94], [2.066, 3.779, 16.972], [8.182, 10.26, 21.063], [1.924, 3.678, 13.37], [2.56, 8.858, 16.036]]}, "run_times": ["melt and quench of 2 cells with the learned potential PET-MAD, 64 runs (168 atoms): 1,933 to 6,230 s each on 4 vCPUs (AMD EPYC, Intel Xeon).", "r²SCAN relaxation, 128 runs (168 atoms): 371 to 2,107 s each on 16 vCPUs (AMD EPYC, Intel Xeon).", "HSE06 single point, 4 runs (168 atoms): 621 to 896 s each on 16 vCPUs (AMD EPYC, Intel Xeon)."]}